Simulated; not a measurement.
{"formula": "Ba4Sb6O19", "space_group": "I23", "property": "point defect", "of": {"defect": "Nd on Ba's site"}, "method": {"name": "r²SCAN supercell at one k-point, searched from several starting structures in PBEsol, relaxed in VASP, given its energies by single points in our DFT code, corrected for its size, and set against HSE06's band edges, with the 4f electrons of Nd held in the core, as many as Nd³⁺ has", "program": "VASP 6.6.1 for the supercells' structures, with our DFT code for their energies, our DFT code for the band edges and the permittivity, and pydefect 0.10.1 for the correction", "known_error": "This sort of defect wasn't checked systematically, but donors' levels deeper than 0.1 eV were 0.4 eV from measured ones on average, and anion vacancies' 0.6 eV; any level at which the 4f shell of Nd gains or loses an electron is missing, and so is any charge that needs one; formation energies were 0.5 eV off for Schottky and Frenkel pairs, nearly all in halides, and a like calculation of neutral oxygen vacancies was 0.8 eV off. All those tests but the oxygen vacancies' had VASP's energies for the supercells, and not our DFT code's. The cells weren't relaxed again in our DFT code, which would usually change the energies only slightly."}, "notes": ["The remaining notes are on the crystal's structure and ground state.", "The gap in r²SCAN is typically 20 to 30% too narrow, by our tests."], "caution": "Some of these results are doubtful; see the notes after them.", "values": {"host_band_gap_eV": 2.78, "stable_charges": [1, 0], "further_charges_may_be_stable": true, "transition_levels": [{"charges": "+1/0", "above_valence_band_eV": 2.73, "below_conduction_band_eV": 0.05, "kind": "shallow donor"}], "formation_energy_with_fermi_level_at_valence_band_top_eV": {"+1": -0.83, "0": 1.89}, "formation_energy_with_fermi_level_in_mid_gap_eV": 0.56, "growth_for_these_energies": {"favours_the_defect": "most", "chemical_potentials_from_elements_at_0_K_eV": {"Nd": -6.52, "Ba": -4.03}, "in_equilibrium_with": ["solid BaSb₂O₆ from the Materials Project", "solid Ba₂Sb₂O₅ from the Materials Project", "solid Ba₂NdSbO₆ from the Materials Project"]}}, "structure": {"cell": {"a": 9.558}, "sites": [["Ba", "8c", 0.1518, 0.1518, 0.1518], ["Sb", "12e", 0.1596, 0.5, 0], ["O", "2a", 0, 0, 0], ["O", "12d", 0.363, 0, 0], ["O", "24f", 0.0179, 0.2907, 0.6575]], "relaxed_in": "r²SCAN", "starting_structure": "a calculated one from the Alexandria database"}, "ground_state": {"method": "r²SCAN", "program": "our DFT code", "energy_above_hull_meV_per_atom": 0, "magnetic_order": "none"}, "notes_on_the_results": {"notes": ["Charges from +1 to −1 were calculated, in a supercell of 58 atoms whose images lie 9.6 Å apart. There, at one k-point, VASP relaxed nine defect structures with PBEsol, and then, with r²SCAN, the best at each charge that the defect held. A relaxation stops, often at its first step in the second functional, once it is predicted to gain under 4 meV more in the first or 8 meV in the second, and that gain is counted. One that runs out of steps may have up to 50 meV left. The size correction (after Kumagai and Oba) uses a static permittivity of 10.2.", "Aligned by the mean electrostatic potential, HSE06's valence-band top lies 0.72 eV below r²SCAN's, and its conduction-band bottom 0.32 eV above r²SCAN's, whose gap is 1.74 eV with the supercell's settings. These values leave out spin–orbit coupling, which narrows the ground state's gap by 0.02 eV. Unless it is said below, a deep level stays put while those edges move, so its depth changes by that edge's shift.", "The formation energies and levels are from single points in our DFT code with r²SCAN, at the same k-point, on the structures that VASP relaxed: the perfect cell's and the defect's at charges of +1 and −1. The elements' energies are our DFT code's too, as the chemical potentials are. The structures, the spins, the orbitals that decide which states count and the band masses are VASP's. So are r²SCAN's own gap and band edges above. Our DFT code holds the 4f electrons of Nd in the core too, with an f projector that was set by agreement with VASP.", "The level (+1/0) is shallow: no deeper state of its electron was found by a search that began in PBEsol, and a hydrogen-like model with a calculated band mass of 0.39 free-electron masses binds it by roughly 0.052 eV.", "At a charge of +1, it has 7 O at 2.14 to 2.84 Å, where Ba had 7 O at 2.51 to 2.88 Å.", "The 4f electrons of Nd are held in the core, so any band edge, level or trapping that they would bring is left out. At a charge of −1 each of the search's usual starting structures that settled in PBEsol left the extra electrons in its conduction band, which lies too low, or just below it, in an orbital that reaches far from the defect. In the perfect supercell, the best of nine other k-points puts the lowest empty level 1.06 eV higher than the usual one does. So four distorted starting structures were relaxed again at that k-point, whose total energies can't be set against the usual one's. The lowest structure that kept those electrons localised was relaxed in r²SCAN at the usual k-point, and kept them there too. Their orbital's largest share, 26%, is on one Sb.", "These numbers aren't settled, and are only for information. With the Fermi level at the valence-band top, the formation energy came out at 5.56 eV at a charge of −1.", "O₂ is taken as no richer than at 1000 K and 1 bar, and all else is at 0 K. With the Fermi level less than 0.83 eV above the valence-band top its energy is below zero, so it would form until it had pushed the Fermi level back.", "A DX centre isn't ruled out, since the search tried only a few distorted starting structures at a charge of −1. Places off the site weren't searched at a charge of +1, and so small an ion may lie lower at one. Only the nearest neighbours are listed, so longer bonds may be left out. HSE06 often makes so wide a gap too narrow, by a few tenths of an eV or, in the widest, by over 2 eV, so levels may lie further from one edge or both than is given, and one just inside the true gap may be missed. The edges' error also passes into the formation energies of charged states, and of those with a shallow or localised carrier."]}, "run_times": {"this_property": ["Our DFT code, HSE06 single point (29 atoms, 3×3×3 k-mesh): 60 s on 16 vCPUs (Intel Xeon).", "Our DFT code, r²SCAN single point with band energies (29 atoms, 4×4×4 k-mesh, bands at 4 k-points): 27 s on 4 vCPUs (Intel Xeon).", "Our DFT code, r²SCAN DFPT Γ-point phonons, permittivity and Born charges with their ground state (29 atoms, 32 k-points, 32-point k-mesh for the field's response in a reduced basis): 14 min on 16 vCPUs (Intel Xeon).", "pydefect, finite-size charge corrections, 13 runs: 2 to 5 s each on 4 vCPUs, summing to 43 s.", "Our DFT code, r²SCAN single point, 2 runs (58 atoms, 1 k-point, charged cell): 20 to 21 s each on 16 vCPUs (Intel Xeon).", "Our DFT code, r²SCAN single point (58 atoms, 1 k-point): 56 s on 4 vCPUs (Intel Xeon).", "Its runs, timed or not, include those on the perfect crystal, and any on an element, but not those behind its hull of competing phases."]}}